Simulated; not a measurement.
{"formula": "SiC", "space_group": "R3m", "property": "lattice thermal conductivity", "of": {"temperature_K": 600}, "method": {"name": "the phonons' Boltzmann equation with three-phonon, four-phonon and isotope scattering, and wave-like tunnelling between branches, on forces from r²SCAN", "program": "The DFT code, phono3py 4.13 and FourPhonon 1.3, with our own scripts for the force constants", "known_error": "In our test of r²SCAN near 300 K on 44 crystals that are bonded in three dimensions, it lay typically 13% above single crystals' measured values and 50% above polycrystals', and one in ten was off by a factor of 2."}, "notes": ["The conductivity is a mean over directions, for the perfect lattice as it is at 0 K, whether or not that survives to this temperature.", "The force constants were fitted to the forces in 64 randomly displaced supercells, with Born charges found by perturbation theory with r²SCAN.", "The strongest bonds set the cubic forces' share, which says little of a loosely held atom.", "The carriers' medians are weighted by the heat that each mode carries, and that of the free path needn't be the product of the other two. These medians follow whichever modes still carry the heat, so more scattering can raise them.", "Branches are counted from the lowest at each wavevector.", "The phonons' mesh has 243 wavevectors, and a listed mode's share of the heat is that of all its equivalent wavevectors together. The modes nearest Γ also stand for the longer waves that the mesh misses, so their shares, and those of the lowest frequencies, depend on the mesh.", "Tunnelling between branches is in the conductivity, and is left out of the shares of the heat and of the medians.", "An element's sites are numbered in the order in which the structure lists them.", "Wavevectors q are in the reciprocal axes of the conventional cell.", "The remaining notes are on the crystal's structure and ground state.", "The gap in r²SCAN is typically 20 to 30% too narrow, by our tests."], "values": {"conductivity_W_per_m_K": 130, "conductivity_by_axis_W_per_m_K": {"a": 140, "b": 140, "c": 110}, "isotopically_pure_conductivity_W_per_m_K": 130, "conductivity_in_100_nm_grains_W_per_m_K": 60, "conductivity_by_axis_within_one_100_nm_grain_W_per_m_K": {"a": 66, "b": 66, "c": 47}, "frequency_below_which_heat_is_carried_in_100_nm_grains_cm-1": {"50%": 293, "90%": 473}, "percent_of_heat_by_the_lowest_three_branches_in_100_nm_grains": 18, "lattice_thermal_diffusivity_mm2_per_s": 38, "isochoric_heat_capacity_MJ_per_m3_K": 3.33, "heat_carriers": {"median_free_path_nm": 100, "median_speed_km_per_s": 6.9, "median_lifetime_ps": 15, "percent_of_heat_capacity_that_carries_half_the_heat": 2.1}, "frequency_below_which_heat_is_carried_cm-1": {"50%": 205, "90%": 399}, "percent_of_heat_by_frequency_cm-1": {"0 to 100": 8, "100 to 150": 18, "150 to 200": 23, "200 to 250": 10, "250 to 300": 14, "300 to 350": 11, "350 to 400": 6, "400 to 450": 3, "450 to 500": 2, "over 500": 4}, "percent_of_heat_by_branch": {"1": 11, "2": 9, "3": 7, "4": 8, "5": 6, "6": 4, "7 to 66": 54}, "modes_that_carry_the_most_heat": [{"branch": 7, "at": "q = (1/9, 0, 0)", "equivalent_wavevectors": 6, "frequency_cm-1": 175, "speed_km_per_s": 12, "lifetime_ps": 39, "percent_of_heat": 5.0}, {"branch": 8, "at": "q = (1/9, 0, 1)", "equivalent_wavevectors": 6, "frequency_cm-1": 181, "speed_km_per_s": 12, "lifetime_ps": 28, "percent_of_heat": 3.1}, {"branch": 4, "at": "q = (0, 0, 1)", "equivalent_wavevectors": 2, "frequency_cm-1": 58, "speed_km_per_s": 7.1, "lifetime_ps": 300, "percent_of_heat": 2.0}, {"branch": 5, "at": "q = (0, 0, 1)", "equivalent_wavevectors": 2, "frequency_cm-1": 58, "speed_km_per_s": 7.1, "lifetime_ps": 300, "percent_of_heat": 2.0}, {"branch": 1, "at": "q = (0, 1/9, 1)", "equivalent_wavevectors": 6, "frequency_cm-1": 108, "speed_km_per_s": 7.4, "lifetime_ps": 40, "percent_of_heat": 1.9}, {"branch": 1, "at": "q = (1/9, 0, 1)", "equivalent_wavevectors": 6, "frequency_cm-1": 107, "speed_km_per_s": 7.2, "lifetime_ps": 42, "percent_of_heat": 1.9}, {"branch": 1, "at": "q = (1/9, 0, 0)", "equivalent_wavevectors": 6, "frequency_cm-1": 100, "speed_km_per_s": 7.0, "lifetime_ps": 35, "percent_of_heat": 1.6}, {"branch": 2, "at": "q = (1/9, 0, 0)", "equivalent_wavevectors": 6, "frequency_cm-1": 106, "speed_km_per_s": 7.0, "lifetime_ps": 35, "percent_of_heat": 1.6}], "heat_capacity_weighted_anharmonic_linewidth_percent_of_frequency": 0.38, "cubic_forces_at_classical_thermal_displacements_percent_of_harmonic": 14, "four_phonon_percent_of_heat_carrying_phonons_scattering": 3, "tunnelling_percent_of_conductivity": 2}, "structure": {"cell": {"a": 3.078, "c": 83.093}, "sites": [["Si", "3a", 0, 0, 0], ["Si", "3a", 0, 0, 0.0606], ["Si", "3a", 0, 0, 0.1213], ["Si", "3a", 0, 0, 0.2424], ["Si", "3a", 0, 0, 0.3031], ["Si", "3a", 0, 0, 0.4243], ["Si", "3a", 0, 0, 0.5152], ["Si", "3a", 0, 0, 0.6061], ["Si", "3a", 0, 0, 0.697], ["Si", "3a", 0, 0, 0.8182], ["Si", "3a", 0, 0, 0.8788], ["C", "3a", 0, 0, 0.0227], ["C", "3a", 0, 0, 0.0833], ["C", "3a", 0, 0, 0.144], ["C", "3a", 0, 0, 0.2652], ["C", "3a", 0, 0, 0.3258], ["C", "3a", 0, 0, 0.4471], ["C", "3a", 0, 0, 0.538], ["C", "3a", 0, 0, 0.6289], ["C", "3a", 0, 0, 0.7198], ["C", "3a", 0, 0, 0.8409], ["C", "3a", 0, 0, 0.9016]], "relaxed_in": "r²SCAN", "starting_structure": "a calculated one from the Materials Project"}, "ground_state": {"method": "r²SCAN", "program": "dft", "energy_above_hull_meV_per_atom": 0, "magnetic_order": "none"}, "notes_on_the_results": {"notes": ["The conductivity would be 4% higher without four-phonon scattering, and 4% lower in the relaxation-time approximation.", "Our own correction for the longest sound waves, which phono3py's mesh samples poorly, gives 3% of the conductivity.", "The grains' walls are taken to scatter every phonon. The conductivity in grains includes 2.3 W/(m K) of tunnelling, which was calculated again with the walls' scattering added to the modes' widths. The values by axis within one grain include tunnelling.", "By the fitted force constants, the lowest optical mode at Γ is 86 cm⁻¹, moving the atoms mostly perpendicular to c, with 71% of its kinetic energy on Si (13% on Si10 and 12% on Si5) and 29% on C; and the lowest mode of the waves that double the cell, at q = (0, 0, 3/2), is 44 cm⁻¹, moving the atoms mostly perpendicular to c, with 70% of its kinetic energy on Si (13% on Si11 and 12% on Si4) and 30% on C. A mode can be low because its atoms are heavy, so these shares needn't show which atom is held most loosely.", "A separate calculation of its harmonic spectrum, by frozen waves, found no imaginary mode at its own wavevectors."]}, "run_times": {"this_property": ["Drawing of randomly displaced supercells: 4 s on 4 vCPUs (Intel Xeon).", "r²SCAN single point, 68 runs: from 5 s (66 atoms, 9 k-points) to 21 s (66 atoms, 25 k-points) on 16 vCPUs, summing to 12 min.", "r²SCAN DFPT permittivity and Born charges with their ground state (22 atoms, 64 k-points, further k-points of its own for the field's response): 33 s on 16 vCPUs (AMD EPYC).", "phono3py and FourPhonon, phonon Boltzmann transport with three-phonon scattering and randomly sampled four-phonon processes, after a fit of force constants to given forces (22 atoms, 243 three-phonon q-points): 5.3 min on 16 vCPUs (AMD EPYC).", "Together these used 4.7 vCPU-hours."]}}